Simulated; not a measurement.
{"formula": "HfSeS", "space_group": "C2/m", "property": "effective masses", "method": {"name": "r²SCAN+rVV10 without spin–orbit coupling or phonons, as the bare bands' conductivity masses, averaged over each edge's carriers at 300 K", "program": "The DFT code and BoltzTraP2 26.3.1", "known_error": "In our tests against HSE06 with spin–orbit coupling, r²SCAN's mean masses were 8% off for the electrons of 12 semiconductors and 13% off for the holes of nine, which were mostly too light."}, "notes": ["The layers lie in the bc plane.", "A carrier's mass is the harmonic mean over directions.", "The distance to the next band is the least at one k-point, among the states within 0.1 eV of the edge.", "Coordinates of k are in the reciprocal axes of the conventional cell."], "caution": "The crystal's structure or ground state is in some doubt; see the notes after the results.", "values": {"electron_mass_mₑ": 0.47, "electron_masses_by_direction_mₑ": {"along b": 0.33, "at 9° from c": 0.41, "at 9° from the normal to the bc plane": 1.1}, "electron_mass_within_layers_mₑ": 0.37, "electron_density_of_states_mass_mₑ": 1.1, "effective_density_of_conduction_states_at_300_K_per_cm3": 2.8e+19, "conduction_bottom_at": "zone-boundary point k = (1, 0, 0)", "distance_to_the_next_conduction_band_eV": 0.29, "hole_mass_mₑ": 0.34, "hole_masses_by_direction_mₑ": {"along b": 0.16, "at 4° from the normal to the ab plane": 0.47, "at 4° from a": 2.8}, "hole_mass_within_layers_mₑ": 0.23, "hole_density_of_states_mass_mₑ": 0.56, "effective_density_of_valence_states_at_300_K_per_cm3": 1e+19, "valence_top_at": "Γ", "distance_to_the_next_valence_band_eV": 0.11}, "structure": {"cell": {"a": 12.631, "b": 3.69, "c": 6.39, "beta": 98.25}, "sites": [["Hf", "2a", 0, 0, 0], ["Hf", "2d", 0, 0.5, 0.5], ["Se", "4i", 0.1277, 0, 0.3701], ["S", "4i", 0.388, 0, 0.1356]], "relaxed_in": "r²SCAN+rVV10", "starting_structure": "a calculated one from the Alexandria database"}, "ground_state": {"method": "r²SCAN+rVV10", "program": "dft", "energy_above_hull_meV_per_atom": 12, "magnetic_order": "none"}, "notes_on_the_results": {"notes": ["The remaining notes are on the crystal's structure and ground state.", "Another structure of this formula, one from the Materials Project in space group P3m1, lies 10 meV per atom below the crystal.", "At its size, the gap in r²SCAN+rVV10 is typically 20 to 40% too narrow, by our tests, and can be under half the real one."]}, "run_times": {"this_property": ["r²SCAN+rVV10 single point with band energies, 5 runs (6 atoms, 160 k-points): from 6 s (bands at 320 k-points) to 9 s (bands at 262 k-points) on 16 vCPUs (AMD EPYC), summing to 39 s.", "BoltzTraP2, band interpolation and Boltzmann transport (6 atoms, 5 bands, 643 irreducible k-points): 9 s on 4 vCPUs (AMD EPYC).", "Together these used 11 vCPU-minutes."]}}